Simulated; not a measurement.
{"formula": "(H5O2)(BF4)", "space_group": "P2_1/c", "property": "spin–orbit splittings at the band edges", "method": {"name": "r²SCAN with spin–orbit coupling", "program": "dft", "known_error": "In our tests on 11 semiconductors with no atom heavier than tellurium, r²SCAN's split-off energies were typically 5% under the measured ones (in Carrier and Wei, arXiv:cond-mat/0403409), while its gaps are usually too narrow, and its spin splittings have had only one test against measurement (Sakano et al., arXiv:1205.3005)."}, "notes": ["The bands, and so the gap, were made self-consistent with spin–orbit coupling, with no atom moved.", "The crystal has an inversion, which with time reversal keeps every level twofold, so no band's spins are split.", "Coordinates of k are in the reciprocal axes of the conventional cell.", "The remaining notes are on the crystal's structure and ground state.", "In a crystal of molecules, the gap in r²SCAN+rVV10 was typically 35 to 45% narrower than by G₀W₀ in our tests."], "values": {"r²SCAN_gap_without_the_coupling_eV": 7.83, "r²SCAN_gap_with_the_coupling_eV": 7.83, "valence_top_at": "zone-boundary point k = (0.5, 0, 0)", "conduction_bottom_at": "Γ", "valence_spin_splitting_meV": 0, "valence_spin_splitting_coefficient_α_eV_Å": 0, "conduction_spin_splitting_meV": 0, "conduction_spin_splitting_coefficient_α_eV_Å": 0}, "structure": {"cell": {"a": 6.48, "b": 9.4, "c": 6.905, "beta": 95.41}, "sites": [["H", "4e", 0.0918, 0.2492, 0.4534], ["H", "4e", 0.1905, 0.0825, 0.0778], ["H", "4e", 0.2094, 0.5394, 0.7663], ["H", "4e", 0.2837, 0.5893, 0.5664], ["H", "4e", 0.3347, 0.241, -0.0075], ["B", "4e", 0.2999, 0.6127, 0.151], ["O", "4e", 0.1776, 0.5343, 0.6241], ["O", "4e", 0.2047, 0.2138, 0.0425], ["F", "4e", 0.1114, 0.6674, 0.2028], ["F", "4e", 0.2616, 0.5157, 0.9972], ["F", "4e", 0.4055, 0.5457, 0.3094], ["F", "4e", 0.4193, 0.7271, 0.0882]], "relaxed_in": "r²SCAN+rVV10", "starting_structure": "a measured one from the Crystallography Open Database"}, "ground_state": {"method": "r²SCAN+rVV10", "program": "dft", "energy_above_hull_meV_per_atom": 0, "magnetic_order": "none"}, "notes_on_the_results": {"notes": ["Without the coupling, neither edge is a threefold level that lies clear of the other bands, so no split-off energy is given.", "The remaining notes are on the crystal's structure and ground state.", "Its volume ends 7% smaller than in the measured structure from which it began. The calculation leaves out thermal and zero-point expansion."]}, "run_times": {"this_property": ["r²SCAN single point (48 atoms, 24 k-points): 14 s on 4 vCPUs (AMD EPYC).", "r²SCAN single point (48 atoms, 96 k-points): 14 s on 16 vCPUs (AMD EPYC).", "r²SCAN single point with band energies, 2 runs (48 atoms, 24 k-points): 10 s (bands at 20 k-points) and 15 s (bands at 80 k-points) on 16 vCPUs (AMD EPYC).", "r²SCAN+SOC single point with band energies (48 atoms, 24 k-points, with a search for the band edges over many further k-points): 21 s on 16 vCPUs (AMD EPYC).", "Together these used 17 vCPU-minutes."]}}